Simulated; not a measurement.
{"formula": "La2NBr2F", "space_group": "Ibam", "property": "refractive index and optical absorption", "method": {"name": "r²SCAN by independent particles, moved to HSE06's gap, without excitons, local fields, phonons or spin–orbit coupling", "program": "dft", "known_error": "In our tests on 54 crystals with direct gaps over 1.2 eV, it missed the refractive index measured below the gap by 3% on average, while Abbe numbers were about a quarter too high, and absorption near the edge was often only half the measured."}, "notes": ["r²SCAN misplaces the f levels of La, so the transitions from or to them are unreliable.", "The onsets share the error of HSE06's gap. In our tests on 150 semiconductors to which it gave 1 to 4 eV, HSE06 missed the measured gap by 0.3 eV on average, and was up to about 1 eV too narrow in ionic ones.", "The remaining notes are on the crystal's structure and ground state.", "The gap of a halide in r²SCAN is typically 25 to 35% too narrow, by our tests."], "structure": {"cell": {"a": 6.016, "b": 14.862, "c": 5.983}, "sites": [["La", "8j", 0.2154, 0.0838, 0], ["N", "4a", 0, 0, 0.25], ["Br", "8j", 0.2323, 0.3193, 0], ["F", "4b", 0.5, 0, 0.25]], "relaxed_in": "r²SCAN", "starting_structure": "a calculated one, made by putting other elements into a structure from the Materials Project or the Crystallography Open Database and relaxing it with the learned potential PET-OMat"}, "values": {"refractive_index_at_long_wavelengths": 2.12, "electronic_permittivity": 4.49, "refractive_index_at_589_nm": 2.18, "refractive_index_at_589_nm_by_polarisation": {"along a": 2.15, "along b": 2.17, "along c": 2.22}, "birefringence_at_long_wavelengths": 0.06, "birefringence_at_589_nm": 0.07, "abbe_number": 25, "onset_of_direct_absorption_at_1_per_μm_eV": 4.6, "onset_above_band_gap_eV": 0.84, "onset_of_direct_absorption_at_10_per_μm_eV": 4.86, "direct_absorption_at_589_nm_per_μm": 0, "efficiency_of_an_ideal_solar_cell_0.5_μm_thick_by_direct_absorption_percent": 0.0}, "ground_state": {"method": "r²SCAN", "program": "dft", "energy_above_hull_meV_per_atom": 0, "magnetic_order": "none"}, "notes_on_the_results": {"notes": ["Every transition is moved up by 0.69 eV, which makes the least direct gap 3.77 eV, as in HSE06. That is also its band gap, to within 0.02 eV.", "The transition across r²SCAN's least direct gap, at Γ, is forbidden or nearly so: its Kane energy 2|p|²/m is under 0.01 eV. The first transition at that point whose mean Kane energy is 1 eV or more lies 1.41 eV higher.", "Direct absorption that is under 1 per μm, but can still matter in a thick piece, begins at the least direct gap of 3.77 eV.", "Some polarisation reaches 1 per μm at 4.55 eV, and at 4.78 eV all of them do, a spread of 0.23 eV. By axis, it is first reached at 4.61 eV along a, 4.55 eV along b and 4.78 eV along c.", "Up to 11 eV, the mean ε₂, smoothed by 0.1 eV, has peaks of 5.3 at 5.3 eV, 5.4 at 5.8 eV, 7.4 at 7.0 eV and 6.1 at 8.1 eV."]}, "run_times": {"this_property": ["HSE06 single point with band energies (12 atoms, 32 k-points, bands at 4 k-points): 30 s on 16 vCPUs (Intel Xeon).", "r²SCAN single point with independent-particle optics (12 atoms, 64 k-points, 147 bands, k·p interpolation between the k-points): 2.7 min on 4 vCPUs (Intel Xeon).", "r²SCAN single point with independent-particle optics (12 atoms, 64 k-points, 1 k-point for the optics, 72 empty bands): 27 s on 4 vCPUs (Intel Xeon).", "Together these used 21 vCPU-minutes."]}}